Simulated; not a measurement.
{"formula": "SrCaNiF6", "space_group": "P-31c", "property": "orbital make-up of the electronic states", "method": {"name": "r²SCAN+U (U = 2.4 eV on Ni), with Löwdin's projections of the states", "program": "our DFT code", "known_error": "In our tests on eleven compounds of Cr to Ni, VASP's U, which acts on other orbitals than our DFT code's, gave the d states 1 to 9 points more of the valence edge, in one made the lowest empty state another band's, and moved the d states' centre up by up to 0.4 eV and the anion's p down by up to 0.6 in the five where those were compared, while another choice of orbitals often changes a share by 10 to 60% of itself."}, "notes": ["Our DFT code projects the states on free atoms' orbitals, made orthogonal by Löwdin's method, and our own script averages over energy, so counts and shares are approximate.", "A shell's centre is the mean energy of the middle 80% of its filled states, over all its element's atoms, and its marks are the means around their 10% and 90% points. Its count includes its share of the bonds, so a formally empty shell has one too.", "What a shell has below the lowest energy that is counted, as in the 2s bands of N, O and F, is left out, so its count can be short.", "Energies are from the valence-band top, and states are counted down to −12 eV. A shell may have gaps between its marks, so its centre is a mean and needn't be a level. Weight in a distant band can pull a mark far out, and the centre too.", "The U lowers the filled states of the shell that it acts on and raises the empty ones, so these figures depend on its size.", "The shares of the highest filled and the lowest empty state are means over any states that are degenerate with them. Those within 0.3 eV can differ, since a flatter band nearby can outweigh that state.", "The rest of the states lies in shells that aren't named, such as most elements' outer s, or in no orbital, as between the atoms. Most metals' empty p shells aren't projected on, so their neighbours' counts and shares take in part of that weight.", "The empty d shells of Sr and Ca are projected on for the shares, and not for the counts.", "The d shells of Sr and Ca are wide enough to take in part of the neighbours' states, so their weight in the filled states can be too high.", "The remaining notes are on the crystal's structure and ground state.", "In our tests on five chlorides and bromides, the gap in r²SCAN with a U was up to 1.5 eV too narrow. We have tested no fluoride, whose gap may be several eV too narrow.", "r²SCAN+U can choose the wrong magnetic order, or give one to a crystal that really has none."], "caution": "The crystal's structure or ground state is in some doubt; see the notes after the results.", "structure": {"cell": {"a": 5.57, "c": 10.249}, "sites": [["Sr", "2b", 0, 0, 0], ["Ca", "2c", "1/3", "2/3", 0.25], ["Ni", "2d", "2/3", "1/3", 0.25], ["F", "12i", 0.0311, 0.3689, 0.6397]], "relaxed_in": "r²SCAN+U (U = 2.4 eV on Ni)", "starting_structure": "a calculated one from the Alexandria database"}, "values": {"filled_shells": {"Ni 3d": {"electrons_per_atom": 8.1, "centre_eV": -1.35, "lower_mark_eV": -4.2, "upper_mark_eV": 0.0}, "F 2p": {"electrons_per_atom": 5.8, "centre_eV": -2.41, "lower_mark_eV": -3.6, "upper_mark_eV": -1.2}}, "shares_within_0.3_eV_of_the_valence_band_top_percent": {"Ni 3d": 67, "F 2p": 32, "Sr 4d": 1, "the rest": 1}, "shares_within_0.3_eV_of_the_conduction_band_bottom_percent": {"Ni 3d": 88, "F 2p": 8, "Sr 4d": 1, "the rest": 2}, "shares_of_the_highest_filled_state_percent": {"Ni 3d": 77, "F 2p": 22}, "shares_of_the_lowest_empty_state_percent": {"Ni 3d": 88, "F 2p": 7, "Sr 4d": 2, "Ca 3d": 1, "the rest": 3}, "other_spins_edge_below_the_valence_band_top_eV": 0.16, "other_spins_edge_above_the_conduction_band_bottom_eV": 0.43, "top_and_bottom_have_opposite_spins": false}, "ground_state": {"method": "r²SCAN+U", "program": "our DFT code", "energy_above_hull_meV_per_atom": 71, "magnetic_order": "ferromagnetic", "kind_of_order_is_decided_in_this_method": false}, "notes_on_the_results": {"notes": ["The remaining notes are on the crystal's structure and ground state.", "The magnetic order is undecided, since the lowest states are too close to rank with confidence."]}, "run_times": {"this_property": ["Our DFT code, r²SCAN+U single point with density of states, 2 runs (18 atoms, 75 k-points, 864-point k-mesh for the density of states, spin-polarised): 38 to 41 s each on 16 vCPUs (AMD EPYC).", "Of these, the runs added for the analysis of the shells (methods run: r²SCAN+U) used 11 vCPU-minutes.", "Of these, the runs added for the analysis of the band edges (methods run: r²SCAN+U) used 10 vCPU-minutes.", "A calculation may also rest on runs that weren't added for it."]}}